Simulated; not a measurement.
{"formula": "Cu2ZnGeTe2S2", "space_group": "C2", "property": "electronic permittivity and Born charges", "method": {"name": "HSE06 perturbation theory, with the ions held, on the structure from r²SCAN", "program": "dft", "known_error": "In our tests of HSE06 on 19 crystals without moments, the electronic permittivity was typically 2% from the measured one, and at worst 35% too low."}, "notes": ["The structure's stability wasn't tested in HSE06.", "The values leave out spin–orbit coupling.", "The remaining notes are on the crystal's structure and ground state.", "r²SCAN puts Cu's and Ag's filled d levels too high, so such a compound's gap is typically 0.6 to 1.1 eV too narrow, and can close."], "caution": "Some of these results are doubtful; see the notes after them.", "values": {"electronic_permittivity": null, "refractive_index": null, "principal_refractive_indices": null, "birefringence": null, "reflectance_below_the_gap": null, "electronic_polarisability_Å3_per_formula_unit": null, "electronic_permittivity_tensor": null, "born_charges_e": null}, "structure": {"cell": {"a": 12.555, "b": 5.648, "c": 5.645, "beta": 115.85}, "sites": [["Cu", "4c", 0.2497, 0, 0.3055], ["Zn", "2a", 0, 0.5293, 0], ["Ge", "2b", 0, 0.964, 0.5], ["Te", "4c", 0.1364, 0.2413, 0.8805], ["S", "4c", 0.1242, 0.7493, 0.378]], "relaxed_in": "r²SCAN", "starting_structure": "a calculated one from the Open Quantum Materials Database"}, "ground_state": {"method": "r²SCAN", "program": "dft", "energy_above_hull_meV_per_atom": 58, "magnetic_order": "none"}, "notes_on_the_results": {"notes": ["The numbers that follow are only as calculated, and are too unsure to count as results. The response to a field didn't converge with the k-points of our usual mesh, and no finer one was run.", "Electronic permittivity ε∞, with the ions held: 8.32 along b, and from 7.87 to 9.11 in the plane of a and c, with a mean of 8.43. Well below the gap and above the vibrations, the mean gives a refractive index of 2.904, and the birefringence is 0.212.", "Born charges in e, as means over directions: Cu +0.78, Zn +2.24 (principal values +1.80, +2.41 and +2.52), Ge +2.67, Te −1.15 (principal values −1.89, −1.09 and −0.47), S −2.08 (principal values −2.88, −2.01 and −1.36).", "Where the gap without exact exchange is narrow or closed, as it is here, HSE06's electronic permittivity can be far off."]}, "run_times": {"this_property": ["HSE06 single point (8 atoms, 48 k-points): 28 s on 16 vCPUs (AMD EPYC).", "HSE06 DFPT permittivity and Born charges with their ground state (8 atoms, 48 k-points): 15 min on 16 vCPUs (AMD EPYC).", "Together these used 4.2 vCPU-hours."]}}